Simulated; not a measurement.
{"material": "GaN with Hf on 12.5% of the cation sites and compensating vacancies on 4.17% of the cation sites, stress-free", "wanted": "its permittivity, stiffness and piezoelectric constants", "series": ["Wurtzites with 6 Hf on cation sites and 2 cation vacancies, in a cell of 48 formula units, stress-free: the host changes", "GaN with 3n Hf on cation sites and n cation vacancies, in a cell of 48 formula units, stress-free: the number n changes", "GaN with 6 X on cation sites and 2 cation vacancies, in a cell of 48 formula units, stress-free: the element X changes"], "method": "Plane-wave PAW DFT in our DFT code, at 0 K, in a neutral periodic cell of 48 formula units, Ga40Hf6N48, with a smooth cutoff centred at 570 eV (510 in HSE06). Structures were searched with the learned potential PET-MAD, and relaxed on the forces of r²SCAN+rVV10. The cations are in one fixed quasi-random arrangement. Vacancies and guest anions are on the lowest sites that a search of the stress-free phase found. The cell's a and c are relaxed, and it keeps its hexagonal shape. Values in r²SCAN, PBEsol, LDA and HSE06 are each relaxed again in that functional, on its own lattice. Gaps are between the last filled and the first empty level on four k-points that include Γ, after a search for lower electronic states. Optical permittivities and Born charges are by perturbation theory, on k-points that our DFT code refines. The ions' harmonic response, the stiffness and the Berry phases are by finite differences on a shifted 2×2×2 k-mesh, and in HSE06 on those four points.", "definitions": "Permittivities are relative and at fixed strain, stiffnesses are at fixed field, and piezoelectric constants are the proper ones. All are those of one domain, with no part from moving walls, hopping defects or a change of phase. Axis 3 is c, from a cation to the anion that it bonds along c, and the tensors are averaged about it. d33f = e33/C33 and e31f = e31 − e33·C13/C33 are a clamped film's, kt² = e33²/(e33² + ε₀·ε33·C33), and the sound speed is the longitudinal one at open circuit. The effective polar frequency is that at which one vibration with all the Born charges' strength would give the ions' part of the permittivity. The shifts are means along axis 3, for a field or a strain along it, and linearity is tested only there. Coordinations are Hoppe's effective ones.", "known_errors": ["Mean errors of r²SCAN+rVV10 against measurements at room temperature, with marks that were set beforehand: undoped wurtzites' stiffness, 5% on 15 values (mark 10%); undoped wurtzites' piezoelectric constants, 17% on 6 values (mark 20%); undoped wurtzites' static permittivity, 8% on 5 values (mark 15%); d33 in wurtzite alloys other than AlScN, 57% on 4 values (mark 30%), which misses; their gain in d33, 37% on 6 changes with doping (mark 50%); wurtzites' optical permittivity, 12% on 11 values (mark 10%) and 37% on 5 changes with doping (mark 50%), which misses.", "For GaN alone, the sizes were off by these amounts: static permittivity +0 to +1% (2 values); stiffness −2 to +5% (5 values); optical permittivity +1% (1 value).", "Most alloys' measured values are films' or resonators', and laboratories differ by up to about half, so that error may not all be the method's. Strained films, GaN's piezoelectric constants and hosts other than AlN, GaN and ZnO weren't checked against measurements.", "Against denser k-meshes, in three alloys, the semilocal permittivities, stiffnesses and e33 moved by 0.2% at most, and the shears' e by under 2%.", "In 8 polar cells VASP, along our DFT code's patterns of shifts, differed on average by 12.6% in the ions' part of ε33, 1.2% in e33 and 0.3% in C33.", "In 12 nitride alloys, the standard deviation between two or three quasi-random arrangements was 0 to 8% in e33, 1 to 12% in d33f and 0 to 5% in ε33."], "phases": {"wurtzite": {"static_permittivity_33": {"r²SCAN+rVV10": 14.98, "r²SCAN": 16.0, "PBEsol": 16.29, "LDA": 15.06, "HSE06": 15.38}, "static_permittivity_11": {"r²SCAN+rVV10": 10.07, "r²SCAN": 10.13, "PBEsol": 10.66, "LDA": 10.32, "HSE06": 9.78}, "optical_permittivity_33": {"r²SCAN+rVV10": 5.75, "r²SCAN": 5.74, "PBEsol": 6.28, "LDA": 6.12, "HSE06": 5.39}, "optical_permittivity_11": {"r²SCAN+rVV10": 5.59, "r²SCAN": 5.57, "PBEsol": 6.07, "LDA": 5.93, "HSE06": 5.25}, "e33_C_per_m2": {"r²SCAN+rVV10": 1.44, "r²SCAN": 1.37, "PBEsol": 1.3, "LDA": 1.39, "HSE06": 1.39}, "e31_C_per_m2": {"r²SCAN+rVV10": -0.38, "r²SCAN": -0.32, "PBEsol": -0.37, "LDA": -0.42, "HSE06": -0.32}, "e15_C_per_m2": {"r²SCAN+rVV10": -0.26, "r²SCAN": -0.23, "PBEsol": -0.25, "LDA": -0.27, "HSE06": -0.24}, "d33_pm_per_V": {"r²SCAN+rVV10": 6.7, "r²SCAN": 6.2, "PBEsol": 6.5, "LDA": 6.7, "HSE06": 6.3}, "d31_pm_per_V": {"r²SCAN+rVV10": -2.4, "r²SCAN": -2.2, "PBEsol": -2.4, "LDA": -2.6, "HSE06": -2.2}, "d15_pm_per_V": {"r²SCAN+rVV10": -3.1, "r²SCAN": -2.8, "PBEsol": -3.1, "LDA": -3.3, "HSE06": -2.8}, "d33f_pm_per_V": {"r²SCAN+rVV10": 4.93, "r²SCAN": 4.69, "PBEsol": 4.74, "LDA": 4.81, "HSE06": 4.79}, "e31f_C_per_m2": {"r²SCAN+rVV10": -0.89, "r²SCAN": -0.79, "PBEsol": -0.83, "LDA": -0.93, "HSE06": -0.81}, "thickness_coupling_kt2_percent": {"r²SCAN+rVV10": 5.1, "r²SCAN": 4.3, "PBEsol": 4.1, "LDA": 4.8, "HSE06": 4.7}, "C33_GPa": {"r²SCAN+rVV10": 291, "r²SCAN": 292, "PBEsol": 275, "LDA": 290, "HSE06": 291}, "C11_GPa": {"r²SCAN+rVV10": 306, "r²SCAN": 303, "PBEsol": 288, "LDA": 305, "HSE06": 308}, "C12_GPa": {"r²SCAN+rVV10": 133, "r²SCAN": 129, "PBEsol": 125, "LDA": 135, "HSE06": 130}, "C13_GPa": {"r²SCAN+rVV10": 103, "r²SCAN": 100, "PBEsol": 98, "LDA": 106, "HSE06": 101}, "C44_GPa": {"r²SCAN+rVV10": 84, "r²SCAN": 84, "PBEsol": 78, "LDA": 82, "HSE06": 87}, "sound_speed_along_c_km_per_s": {"r²SCAN+rVV10": 6.76, "r²SCAN": 6.77, "PBEsol": 6.55, "LDA": 6.66, "HSE06": 6.77}, "gap_eV": {"r²SCAN+rVV10": 1.94, "r²SCAN": 1.92, "PBEsol": 1.48, "LDA": 1.68, "HSE06": 2.77}, "lattice_constants_A": {"r²SCAN+rVV10": [3.236, 5.156], "r²SCAN": [3.244, 5.17], "PBEsol": [3.241, 5.164], "LDA": [3.211, 5.118], "HSE06": [3.246, 5.164]}, "what_explains_them_in_r²SCAN+rVV10": {"c_over_a": 1.593, "mean_u": 0.3875, "least_and_most_buckling_of_a_column_A": [0.06, 0.66], "volume_per_cation_site_A3": 23.38, "density_g_per_cm3": 6.705, "by_element": {"Ga": {"coordination": 4.0, "bond_A": 1.948, "bader_charge_e": 1.66, "born_charge_11_33_e": [2.68, 2.8], "shift_against_N_pm_per_MV_per_cm": 0.3, "shift_against_N_pm_per_percent_of_strain": 0.88}, "Hf": {"coordination": 4.0, "bond_A": 2.054, "bader_charge_e": 2.36, "born_charge_11_33_e": [3.57, 4.24], "shift_against_N_pm_per_MV_per_cm": 0.87, "shift_against_N_pm_per_percent_of_strain": 2.41}, "N": {"coordination": 3.8, "bond_A": 1.958, "bader_charge_e": -1.68, "born_charge_11_33_e": [-2.68, -2.87]}}, "largest_shear_stress_that_the_held_shape_leaves_GPa": 0.6, "vacancies'_and_guest_anions'_sites": [{"what": "cation vacancy", "bonded_sites": ["N", "N", "N", "N"], "nearest_dopant_A": 3.2, "nearest_vacancy_A": 4.5}, {"what": "cation vacancy", "bonded_sites": ["N", "N", "N", "N"], "nearest_dopant_A": 3.2, "nearest_vacancy_A": 4.5}], "effective_polar_frequency_11_33_per_cm": [541, 401], "ions'_part_of_the_permittivity_33": {"linear": 9.22, "between fields of ±1 MV/cm": 9.22}, "with_the_ions_clamped": {"e33_C_per_m2": -0.8, "C33_GPa": 421}, "ions'_part_of_e33_C_per_m2": {"linear": 2.23, "between strains of ±0.5%": 2.24}}}}, "changes": {"from": "GaN, stress-free", "the wurtzite phase's static permittivity along c": {"r²SCAN+rVV10": 4.44, "r²SCAN": 5.37, "PBEsol": 5.1, "LDA": 4.36, "HSE06": 5.1, "methods_agree_on_the_sign": "yes"}, "the wurtzite phase's e33, in C/m²": {"r²SCAN+rVV10": 0.65, "r²SCAN": 0.64, "PBEsol": 0.55, "LDA": 0.58, "HSE06": 0.62, "methods_agree_on_the_sign": "yes"}, "the wurtzite phase's d33 with its plane clamped, in pm/V": {"r²SCAN+rVV10": 2.97, "r²SCAN": 2.87, "PBEsol": 2.78, "LDA": 2.83, "HSE06": 2.87, "methods_agree_on_the_sign": "yes"}, "the wurtzite phase's thickness coupling kt², in %": {"r²SCAN+rVV10": 3.5, "r²SCAN": 2.9, "PBEsol": 2.6, "LDA": 3.1, "HSE06": 3.1, "methods_agree_on_the_sign": "yes"}, "the wurtzite phase's C33, in GPa": {"r²SCAN+rVV10": -113, "r²SCAN": -107, "PBEsol": -107, "LDA": -119, "HSE06": -110, "methods_agree_on_the_sign": "yes"}}, "r²SCAN+rVV10_structure_of_the_wurtzite_phase": {"cell_A": [[9.709, 0.0, 0.0], [0.0, 11.211, 0.0], [0.0, 0.0, 10.311]], "fractional_positions": {"Ga": "0.9987 0.0003 0.0015; 0.1664 0.2497 0.0015; 0.0022 0.1635 0.2523; 0.1603 0.4149 0.2458; 0.9948 0.9990 0.5022; 0.1635 0.2500 0.5038; 0.0000 0.1669 0.7528; 0.1668 0.4146 0.7551; 0.0021 0.5016 0.9996; 0.1645 0.7495 0.0015; 0.9997 0.6691 0.2538; 0.1603 0.9177 0.2464; 0.0028 0.5013 0.5055; 0.1572 0.7510 0.4980; 0.9959 0.6675 0.7523; 0.1611 0.9204 0.7557; 0.3324 0.0023 0.0051; 0.5015 0.2503 0.0075; 0.3364 0.1731 0.2471; 0.5103 0.2422 0.4967; 0.3312 0.1624 0.7567; 0.3383 0.4979 0.0206; 0.4941 0.7536 0.9945; 0.3230 0.6791 0.2551; 0.4972 0.9221 0.2495; 0.5054 0.9178 0.7534; 0.6669 0.0003 0.0027; 0.8337 0.2453 0.9991; 0.6622 0.1601 0.2499; 0.6702 0.9967 0.5006; 0.8364 0.2463 0.5054; 0.6711 0.1599 0.7539; 0.8417 0.4159 0.7571; 0.6626 0.4990 0.9966; 0.8349 0.7521 0.0015; 0.8346 0.9189 0.2524; 0.6831 0.5039 0.5102; 0.8300 0.7494 0.5030; 0.6721 0.6740 0.7562; 0.8350 0.9169 0.7521", "Hf": "0.3334 0.9986 0.4955; 0.5037 0.4110 0.7225; 0.3448 0.4960 0.4437; 0.3329 0.6687 0.7347; 0.8263 0.4128 0.2498; 0.6579 0.6699 0.2489", "N": "0.9977 0.0014 0.1898; 0.1639 0.2500 0.1902; 0.0013 0.1638 0.4424; 0.1553 0.4100 0.4377; 0.9989 0.0029 0.6916; 0.1667 0.2487 0.6936; 0.0013 0.1658 0.9409; 0.1699 0.4175 0.9461; 0.9996 0.5040 0.1891; 0.1585 0.7541 0.1892; 0.9963 0.6648 0.4427; 0.1542 0.9142 0.4359; 0.0043 0.5004 0.6951; 0.1540 0.7588 0.6893; 0.9987 0.6669 0.9407; 0.1659 0.9169 0.9435; 0.3256 0.0024 0.1952; 0.5030 0.2352 0.1885; 0.3330 0.1774 0.4398; 0.5215 0.4108 0.4976; 0.3319 0.9969 0.6961; 0.5010 0.2296 0.6913; 0.3317 0.1673 0.9432; 0.4963 0.4165 0.9353; 0.3237 0.5079 0.2136; 0.4820 0.7596 0.1848; 0.3185 0.6718 0.4454; 0.5068 0.9344 0.4323; 0.3231 0.4937 0.6751; 0.5075 0.7537 0.7135; 0.3289 0.6622 0.9414; 0.4986 0.9219 0.9435; 0.6693 0.9945 0.1896; 0.8339 0.2384 0.1882; 0.6760 0.1638 0.4404; 0.8405 0.4121 0.4494; 0.6711 0.9980 0.6907; 0.8339 0.2503 0.6944; 0.6680 0.1657 0.9407; 0.8358 0.4143 0.9463; 0.6693 0.5040 0.1813; 0.8393 0.7549 0.1902; 0.6846 0.6558 0.4377; 0.8344 0.9146 0.4415; 0.6850 0.5081 0.7019; 0.8360 0.7528 0.6925; 0.6671 0.6694 0.9482; 0.8338 0.9174 0.9408"}}, "run_times": ["one phase's search with PET-MAD, and its r²SCAN+rVV10 relaxations in our DFT code, 2 runs (94 atoms): 571 to 1,263 s each on 8 vCPUs (AMD EPYC).", "r²SCAN+rVV10 relaxations and responses to fields and strains, for 1 phase, in our DFT code (94 atoms): 121 s on one H200.", "the phases relaxed again in r²SCAN, in our DFT code, with steps from PET-MAD (94 atoms): 95 s on 8 vCPUs (AMD EPYC).", "r²SCAN relaxations and responses to fields and strains, for 1 phase, in our DFT code (94 atoms): 87 s on one H200.", "the phases relaxed again in PBEsol, in our DFT code, with steps from PET-MAD (94 atoms): 63 s on 8 vCPUs (AMD EPYC).", "PBEsol relaxations and responses to fields and strains, for 1 phase, in our DFT code (94 atoms): 101 s on one H200.", "the phases relaxed again in LDA, in our DFT code, with steps from PET-MAD (94 atoms): 70 s on 8 vCPUs (AMD EPYC).", "LDA relaxations and responses to fields and strains, for 1 phase, in our DFT code (94 atoms): 65 s on one H200.", "HSE06 relaxations and responses to fields and strains, for 1 phase, in our DFT code (94 atoms): 252 s on one H200."]}